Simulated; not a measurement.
{"formula": "Er2Y5Pd2Te2", "space_group": "Imm2", "property": "a calculation that gave no result", "of": {"calculation": "the phonons' Boltzmann equation", "settings": {"functional": "r2SCAN", "temperature": 300, "grain": 100}}, "method": {"name": "the phonons' Boltzmann equation, for the crystal as relaxed in r²SCAN", "program": "our DFT code"}, "notes": ["The remaining notes are on the crystal's structure and ground state.", "Er is calculated as trivalent, with its 4f electrons held in the core, so their moment and levels are left out. Its PAW file is pslibrary's, regenerated with an added f projector that was set by agreement with VASP."], "caution": "The crystal's structure or ground state is in some doubt; see the notes after the results.", "structure": {"cell": {"a": 3.962, "b": 15.623, "c": 9.676}, "sites": [["Er", "4d", 0, 0.3152, 0], ["Y", "2a", 0, 0, 0.3804], ["Y", "4d", 0, 0.1276, 0.7929], ["Y", "4d", 0, 0.3565, 0.6446], ["Pd", "4d", 0, 0.2375, 0.3127], ["Te", "2a", 0, 0, 0.0421], ["Te", "2b", 0, 0.5, 0.1383]], "relaxed_in": "r²SCAN", "starting_structure": "a calculated one from the Open Quantum Materials Database"}, "ground_state": {"method": "r²SCAN", "program": "our DFT code", "energy_above_hull_meV_per_atom": 0, "magnetic_order_without_4f_moments": "ferromagnetic", "kind_of_order_is_decided_in_this_method": false}, "notes_on_the_results": {"notes": ["The conductivity isn't settled, since in 10 of the 64 pairs of displaced supercells the electrons settled with other magnetic moments than the crystal's at rest. The supercells have other k-points and another smearing than the ground state, which can change a metal's moments too.", "The remaining notes are on the crystal's structure and ground state.", "The magnetic order is undecided, since the lowest states are too close to rank with confidence. DFT often gives a metal weak moments, outside its 4f shells, that the real one lacks, so this one's may not be real."]}, "run_times": {"this_calculation": ["Drawing of randomly displaced supercells: 1 s on 4 vCPUs (AMD EPYC).", "Our DFT code, r²SCAN single point, 100 runs (spin-polarised): from 1.9 min (33 atoms, 18 k-points) to 93 min (33 atoms, 21 k-points) on 16 vCPUs, summing to 25 h.", "Our DFT code, r²SCAN single point, 32 runs (spin-polarised): from 17 min (44 atoms, 18 k-points) to 2.5 h (55 atoms, 14 k-points) on 32 vCPUs, summing to 32 h.", "Our DFT code, r²SCAN single point, with its SCF unconverged, 23 runs (spin-polarised): from 13 min (44 atoms, 18 k-points) to 69 min (55 atoms, 18 k-points) on 16 vCPUs, summing to 11 h.", "Together these used 1600 vCPU-hours."]}}